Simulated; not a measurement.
{"formula": "LiAlGe", "space_group": "F-43m", "property": "point defect", "of": {"defect": "N on Ge's site"}, "method": {"name": "HSE06 supercell at one k-point, with the atoms held where r²SCAN left them after a search in PBEsol, and corrected for its size", "program": "VASP 6.6.1, with our DFT code for the band gap and the permittivities, our DFT code for the step to the valence-band top, and pydefect 0.10.1 for the correction", "known_error": "Twenty donors' levels were 0.13 eV from measured ones on average, but the eight deeper than 0.1 eV were 0.3 off and the worst 1.2. Any check of this hybrid's levels against measurement, here or in the notes, used r²SCAN's step from the supercell's highest filled level to the valence-band top. None was repeated with the hybrid's own step, which is used here. That step is calculated in our DFT code, and is taken to be the same in VASP."}, "notes": ["Charges from +1 to −1 were calculated, in a supercell of 48 atoms whose images lie 10.3 Å apart. There, at one mean-value k-point, away from Γ, VASP relaxed twelve defect structures with PBEsol, and then, with r²SCAN, the best at each charge that the defect held. A relaxation stops, often at its first step in the second functional, once it is predicted to gain under 4 meV more in the first or 8 meV in the second, and that gain is counted. One that runs out of steps may have up to 50 meV left. The size correction (after Kumagai and Oba) uses a static permittivity of 16.9.", "Only the nearest neighbours are listed, so longer bonds may be left out."], "caution": "Some of these results are doubtful; see the notes after them.", "values": {"host_band_gap_eV": 0.42, "stable_charges": [1, 0], "further_charges_may_be_stable": true, "transition_levels": [{"charges": "+1/0", "above_valence_band_eV": null, "below_conduction_band_eV": null}]}, "structure": {"cell": {"a": 5.968}, "sites": [["Li", "4a", 0, 0, 0], ["Al", "4b", 0.5, 0.5, 0.5], ["Ge", "4c", 0.25, 0.25, 0.25]], "relaxed_in": "r²SCAN", "starting_structure": "a measured one from the Crystallography Open Database"}, "ground_state": {"method": "r²SCAN", "program": "our DFT code", "energy_above_hull_meV_per_atom": 0, "magnetic_order": "none"}, "notes_on_the_results": {"notes": ["VASP then ran HSE06 on three of the defect's structures and on the perfect cell, with the atoms held. Those are the states that were stable in r²SCAN or might become so, and the hybrid hasn't tested any other charge. The valence-band top is the perfect cell's highest level, moved by HSE06's own step from its k-point to the true top, and the gap of 0.4 eV is HSE06's by our DFT code. The step from the perfect cell's highest filled level to the valence-band top is 0.90 eV, by two HSE06 runs in our DFT code on r²SCAN's structures: the perfect supercell at its one k-point, and the crystal's own cell on a k-mesh. Having only one k-point shifts that level, usually downwards through the exact exchange, and counting the step from it cancels that error.", "A carrier is widely spread in the hybrid. In so small a cell its exchange with itself and the size correction then make its level too deep, so that isn't settled.", "As the Fermi level rises through the gap, the defect's charge goes from +1 to 0. (+1/0) isn't settled, and came out 0.29 eV above the valence-band top and 0.13 eV below the conduction-band bottom. No negative state was found to be stable in the gap (though the crossing (0/−1) lies only 0.14 eV inside the conduction band).", "Counting from the valence-band top, the study from r²SCAN's energies, in the same gap, has (+1/0) at 0.28 eV.", "At a charge of +1, it has 2 Al at 1.96 Å and 4 Li at 2.07 to 2.36 Å, where Ge had 4 Li at 2.58 Å and 4 Al at 2.58 Å (of which 2 Al are now 3.43 to 3.50 Å away), and lies 0.6 Å off the site. At a charge of 0, with one unpaired electron and 47% of the atoms' spin on two Al and one N, it has 2 Al at 1.94 Å and 4 Li at 2.07 to 2.30 Å, where Ge had 4 Li at 2.58 Å and 4 Al at 2.58 Å (of which 2 Al are now 3.49 Å away), and lies 0.7 Å off the site, and 2 Li atoms have moved 0.8 Å towards the defect's site.", "At a charge of 0 a carrier has a wide orbital, which in so small a cell gains up to 0.15 eV too much by exchange with itself, so it may be bound that much less.", "At a charge of −1 the extra electrons spread widely from each of the search's usual starting structures that settled in PBEsol, whose conduction band lies too low. So three distorted starting structures were relaxed again at a k-point where that band lies 0.70 eV higher. None gave a settled structure with those electrons localised in the gap. A DX centre isn't ruled out.", "The remaining notes are on the crystal's structure and ground state.", "Learned potentials relaxed some other structures of this formula and put them higher, and DFT didn't calculate them, so one may still be lower.", "In r²SCAN, a gap as narrow as this crystal's is often half the real one, or less."]}, "run_times": {"this_property": ["Our DFT code, r²SCAN single point (3 atoms, 6×6×6 k-mesh): 4 s on 4 vCPUs (AMD EPYC).", "Our DFT code, HSE06 single point with band energies (3 atoms, 7×7×7 k-mesh, bands at 2 k-points): 19 s on 16 vCPUs (AMD EPYC).", "Our DFT code, r²SCAN single point with band energies (3 atoms, 7×7×7 k-mesh, bands at 4 k-points): 5 s on 4 vCPUs (AMD EPYC).", "Our DFT code, r²SCAN DFPT Γ-point phonons, permittivity and Born charges with their ground state (3 atoms, 7×7×7 k-mesh, 10×10×10 k-mesh for the density and further k-points of its own for the field's response): 20 s on 4 vCPUs (AMD EPYC).", "pydefect, finite-size charge corrections, 13 runs: 2 to 3 s each on 4 vCPUs, summing to 31 s.", "Our DFT code, HSE06 single point of the perfect supercell for the step to the valence-band top (48 atoms, 1 k-point): 24 s on 16 vCPUs (Intel Xeon).", "Our DFT code, HSE06 single point with band edges for the step to the valence-band top (3 atoms, 441 k-points): 16 s on 16 vCPUs (Intel Xeon).", "Its runs, timed or not, include those on the perfect crystal, and the semilocal search for the defect's structures."]}}